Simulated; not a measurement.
{"formula": "AuZn8", "space_group": "I4/mmm", "property": "relaxed structure and formation energy", "method": {"name": "r²SCAN", "program": "dft", "known_error": "On alloys and other crystals with few anions or none in our tests, it missed measured formation enthalpies by 0.05 eV per atom and volumes by 1.5% on average. Its competing phases and elements may have used any of our builds. Put on one zero, their energies agreed within 0.13 meV per atom in nine of ten, but about one magnetic run in fifty ended in another state."}, "notes": ["A learned potential took the relaxation's first steps, and DFT finished it. No distortion of lower symmetry was looked for, except any that an order of spins or orbitals brings, so the crystal may be unstable against one.", "The values with spin–orbit coupling rest on a further run, with no atom moved. All the others leave it out.", "The hull is built from a list of measured and predicted phases of these elements, in the same method. Most of those were relaxed by a learned potential and then loosely by DFT, which in a few left the potential's cell as it was.", "In our tests the cohesive energies of 22 transition metals missed by 0.4 eV per atom on average, and a compound carries its elements' errors in proportion.", "The states at the Fermi level are averaged over about 0.1 eV.", "A label such as Zn1 counts that element's sites, in the structure's order.", "The formation energy is relative to fcc Au and hcp Zn.", "Our list of phases has no other structure of this formula, so none was compared."], "caution": "Some of these results are doubtful; see the notes after them.", "values": {"formation_energy_eV_per_atom": -0.033, "energy_above_hull_meV_per_atom": 47, "cohesive_energy_eV_per_atom": 1.72, "band_gap_eV": 0.0, "states_at_fermi_level_per_eV_per_atom": 0.3, "unenhanced_sommerfeld_coefficient_mJ_per_K2_per_mol_of_atoms": 0.71, "density_g_per_cm3": 9.15, "volume_Å3_per_atom": 14.51, "magnetic_order": "none", "formation_energy_with_spin_orbit_eV_per_atom": -0.038, "band_gap_with_spin_orbit_eV": 0.0, "states_at_fermi_level_with_spin_orbit_per_eV_per_atom": 0.3, "dimensions_of_bonding": 3, "is_polar": false, "nearest_neighbours_Å": {"Zn–Zn": 2.68, "Au–Zn": 2.76}, "neighbours": {"Au": "12 Zn (4 at 2.76 and 8 at 2.77 Å) [cuboctahedron]", "Zn1": "10 Zn at 2.68 to 2.80 Å and 2 Au at 2.77 Å [cuboctahedron]", "Zn2": "11 Zn (1 at 2.68, 6 at 2.71 and 4 at 2.75 Å) and 1 Au at 2.76 Å [cuboctahedron]"}, "shortest_distances_of_other_pairs_Å": {"Au–Au": 3.87}, "lowest_mixture_of_other_formulas": [{"formula": "Zn", "share_of_atoms": 0.556}, {"formula": "AuZn3", "space_group": "Pm-3n", "share_of_atoms": 0.444, "formation_energy_eV_per_atom": -0.18, "structure_is_from": "the Materials Project"}], "energy_above_that_mixture_meV_per_atom": 47}, "structure": {"cell": {"a": 8.213, "c": 3.872}, "sites": [["Au", "2a", 0, 0, 0], ["Zn", "8h", 0.3298, 0.3298, 0], ["Zn", "8i", 0.3366, 0, 0]], "relaxed_in": "r²SCAN", "before_relaxation": {"source": "a calculated one from the Alexandria database", "space_group": "I4/mmm", "cell": {"a": 8.302, "c": 4.006}, "sites": [["Au", "2a", 0, 0, 0], ["Zn", "8h", 0.3307, 0.3307, 0], ["Zn", "8i", 0.3363, 0, 0]]}}, "notes_on_the_results": {"notes": ["In a separate calculation of its elastic constants at 0 K, a strain lowered the structure's energy, so it came out mechanically unstable. These values are for it undistorted.", "The relaxed crystal is itself among the listed phases, one from Alexandria.", "No lower state came from starting with parallel spins."]}, "run_times": {"relaxation_and_ground_state": ["The learned potential PET-MAD, first guess at the structure, which DFT may not use (9 atoms): 16 s on 4 vCPUs (AMD EPYC).", "r²SCAN single point, 5 runs (9 atoms): from 9 s (320 k-points, light settings) to 16 s (648 k-points) on 4 vCPUs (AMD EPYC), summing to 59 s.", "r²SCAN relaxation (9 atoms, 320 k-points, 6 steps): 22 s on 4 vCPUs (AMD EPYC).", "r²SCAN relaxation (9 atoms, 648 k-points, 4 steps): 10 s on 16 vCPUs (AMD EPYC).", "r²SCAN single point with band energies (9 atoms, 320 k-points, bands at 159 k-points): 24 s on 4 vCPUs (AMD EPYC).", "r²SCAN single point with density of states (9 atoms, 192 k-points, 1,536-point k-mesh for the density of states): 14 s on 4 vCPUs (AMD EPYC).", "r²SCAN+SOC single point with density of states (9 atoms, 192 k-points, 1,536-point k-mesh for the density of states): 21 s on 16 vCPUs (AMD EPYC).", "Together these used 17 vCPU-minutes."]}}